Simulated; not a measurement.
{"formula": "SrPdBN", "space_group": "P4/nmm", "property": "electric field gradients and quadrupole couplings", "method": {"name": "r²SCAN", "program": "dft", "known_error": "In our tests on 74 crystals, 83 quadrupole couplings of various elements lay typically 10% from the measured ones, and within 25% four times in five, though small ones can be far off."}, "notes": ["The gradients are for atoms at rest. Vzz is the tensor's principal value of largest size. A coupling is the size of eQVzz/h, for the isotope's tabulated quadrupole moment Q (Stone, IAEA, INDC(NDS)-0833, 2021)."], "caution": "Some of these results are doubtful; see the notes after them.", "structure": {"origin_choice": 2, "cell": {"a": 3.892, "c": 7.822}, "sites": [["Sr", "2c", 0.25, 0.25, 0.3333], ["Pd", "2a", 0.75, 0.25, 0], ["B", "2c", 0.25, 0.25, 0.8415], ["N", "2c", 0.25, 0.25, 0.6677]], "relaxed_in": "r²SCAN", "starting_structure": "a calculated one from the Alexandria database"}, "values": {"sites": {"Sr": {"Vzz_1e21_V_per_m2": -0.51, "asymmetry": 0.0, "isotope": "87Sr", "quadrupole_coupling_size_MHz": 3.78, "highest_NQR_line_MHz": 0.63}, "Pd": {"Vzz_1e21_V_per_m2": null}, "B": {"Vzz_1e21_V_per_m2": -2.79, "asymmetry": 0.0, "Vzz_axis": "along c (towards a neighbouring N)", "isotope": "11B", "quadrupole_coupling_size_MHz": 2.74, "highest_NQR_line_MHz": 1.37}, "N": {"Vzz_1e21_V_per_m2": -3.55, "asymmetry": 0.0, "isotope": "14N", "quadrupole_coupling_size_MHz": 1.75, "highest_NQR_line_MHz": 1.32}}}, "ground_state": {"method": "r²SCAN", "program": "dft", "energy_above_hull_meV_per_atom": 17, "magnetic_order": "none"}, "notes_on_the_results": {"notes": ["In 10²¹ V/m², Vzz comes out as +15.1 (asymmetry 0.00) at Pd. That isn't given as a value, since it's what is left of large parts that cancel, on which our codes have disagreed.", "By Löwdin's projections, B's p orbital along the axis of Vzz holds 0.90 electrons, and the two across it 0.69 each on average. These counts move charge from anions to cations, so they compare only between sites with like neighbours, and to about 0.03 electron. In our tests such counts followed large changes of a gradient, but not always those of about 10%.", "At Sr and N, a coarser mesh of k-points may change the gradient by up to a quarter, or by 0.04 × 10²¹ V/m² where it is small.", "The remaining notes are on the crystal's structure and ground state.", "The ground state's bands, in r²SCAN, touch or overlap only slightly, and that functional can close a real gap."]}, "run_times": {"this_property": ["r²SCAN single point with electric field gradients (8 atoms, 3,150 k-points): 7 s on 16 vCPUs (AMD EPYC).", "r²SCAN single point with electric field gradients (8 atoms, 1,536 k-points): 18 s on 4 vCPUs (AMD EPYC).", "r²SCAN single point (8 atoms, 810 k-points): 15 s on 4 vCPUs (AMD EPYC).", "Together these used 4.1 vCPU-minutes."]}}